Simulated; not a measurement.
{"formula": "CsEuSiS4", "space_group": "P2_12_12_1", "property": "effective masses", "method": {"name": "r²SCAN+rVV10 without spin–orbit coupling or phonons, as the bare bands' conductivity masses, averaged over each edge's carriers at 300 K", "program": "The DFT code and BoltzTraP2 26.3.1", "known_error": "We have no test on magnets or on bands as narrow as its electrons', whose masses depend strongly on the functional, and whose real carriers often hop as small polarons."}, "notes": ["A carrier's mass is the harmonic mean over directions.", "The distance to the next band is the least at one k-point, among the states within 0.1 eV of the edge.", "A density-of-states mass is that of one band with both spins which would hold as many carriers.", "Spin–orbit coupling on its heavy atoms can change the masses markedly.", "The moments are held in their order, which a real crystal may have lost at 300 K. Another order, even of nearly the same energy, can halve or double a heavy mass.", "Values are capped at 50 mₑ. A heavier mass is only rough, and the interpolation's noise can make it far too light.", "Coordinates of k are in the reciprocal axes of the conventional cell.", "The remaining notes are on the crystal's structure and ground state.", "r²SCAN puts Eu's filled 4f levels too high, which narrows the gap of a compound of divalent Eu or closes it, and its volume can be 5% too small. It also binds trivalent Eu too weakly, by about 0.6 eV for each Eu atom beyond its usual error, in our test against measurement.", "Beside the open 4f shell of trivalent Ce, Eu or Yb, the gap in r²SCAN+rVV10 usually opens at the 4f levels, and was 4 to 8 times too narrow in our tests on five oxides.", "r²SCAN+rVV10 can choose the wrong magnetic order, or give one to a crystal that really has none."], "caution": "Some of these results are doubtful; see the notes after them.", "structure": {"cell": {"a": 6.466, "b": 6.761, "c": 17.56}, "sites": [["Cs", "4a", -0.0094, 0.0098, 0.0324], ["Eu", "4a", 0.2118, 0.529, 0.7254], ["Si", "4a", 0.2152, 0.0192, 0.3357], ["S", "4a", 0.0432, 0.5169, 0.0915], ["S", "4a", 0.0674, 0.7514, 0.8569], ["S", "4a", 0.1116, 0.2467, 0.8468], ["S", "4a", 0.113, 0.0689, 0.2223]], "relaxed_in": "r²SCAN+rVV10", "starting_structure": "a measured one from the Crystallography Open Database"}, "values": {"electron_mass_mₑ": 14, "electron_masses_by_direction_mₑ": {"along a": 7.6, "along b": 15, "along c": "over 50"}, "electron_density_of_states_mass_mₑ": 8.9, "effective_density_of_conduction_states_at_300_K_per_cm3": 6.6e+20, "conduction_bottom_at": "near k = (0, 0.36, 0)", "distance_to_the_next_conduction_band_of_its_spin_eV": 0.0, "distance_to_the_conduction_bottom_of_the_other_spin_eV": 3.66, "hole_mass_mₑ": 1.6, "hole_masses_by_direction_mₑ": {"along b": 0.55, "along a": 25, "along c": "over 50"}, "hole_density_of_states_mass_mₑ": 2.9, "effective_density_of_valence_states_at_300_K_per_cm3": 1.3e+20, "valence_top_at": "Γ", "distance_to_the_next_valence_band_of_its_spin_eV": 0.0, "distance_to_the_valence_top_of_the_other_spin_eV": 0.2}, "ground_state": {"method": "r²SCAN+rVV10", "program": "dft", "energy_above_hull_meV_per_atom": 0, "magnetic_order": "ferromagnetic", "kind_of_order_is_decided_in_this_method": false}, "notes_on_the_results": {"notes": ["The conduction band comes within 0.02 eV of its bottom at Γ too.", "Electrons, whose edge lies at a point near k = (0, 0.36, 0): 7.60 mₑ along a, 15.1 along b and 57 along c, with a harmonic mean of 13.9. Their band comes within 0.02 eV of that edge at Γ, where the gap counts as direct. Their density-of-states mass, that of one band with both spins which would hold as many carriers as all their valleys do, is 8.87 mₑ. At the edge's own wavevector, the next band of its spin lies 0.02 eV higher. Among the states within 0.1 eV of the edge, that vertical distance falls to zero. The other spin's edge lies about 3.66 eV higher.", "Holes, whose edge lies at Γ: 0.55 mₑ along b, 25.1 along a and 89 along c, with a harmonic mean of 1.59. Their density-of-states mass, that of one band with both spins which would hold as many carriers as all their valleys do, is 2.92 mₑ. At the edge's own wavevector, the next band of its spin lies 0.02 eV lower. Among the states within 0.1 eV of the edge, that vertical distance falls to zero. The other spin's edge lies about 0.20 eV lower.", "The gap of these bands, 0.12 eV, is well under HSE06's, 1.10, so their edges may be other states than the real ones, or have other shapes.", "The remaining notes are on the crystal's structure and ground state.", "Learned potentials relaxed some other structures of this formula and put them higher, and DFT didn't calculate them, so one may still be lower.", "Its Eu has a moment of about 6 μB, which marks it as trivalent, or nearly so. The real trivalent ion has no moment in its ground state, since its orbital moment, which is left out here, cancels its spin. r²SCAN+rVV10 also puts its one empty majority-spin 4f level at or just above the Fermi level, which closes any real gap or makes it far too narrow.", "The magnetic order is undecided, since the lowest states are too close to rank with confidence."]}, "run_times": {"this_property": ["r²SCAN+rVV10 single point with band energies, 8 runs (28 atoms, 64 k-points, spin-polarised): from 68 s (bands at 2 k-points) to 5.5 min (bands at 160 k-points) on 16 vCPUs (AMD EPYC), summing to 29 min.", "BoltzTraP2, band interpolation and Boltzmann transport (28 atoms, 21 bands, 211 irreducible k-points): 5 s on 4 vCPUs (AMD EPYC).", "Together these used 7.6 vCPU-hours."]}}